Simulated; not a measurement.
{"formula": "YAuOTe", "space_group": "Cmme", "property": "electric field gradients and quadrupole couplings", "method": {"name": "r²SCAN", "program": "dft", "known_error": "These runs use's own PAW data, which differ from the ground state's."}, "notes": ["The gradients are for atoms at rest. Vzz is the tensor's principal value of largest size. A coupling is the size of eQVzz/h, for the isotope's tabulated quadrupole moment Q (Stone, IAEA, INDC(NDS)-0833, 2021).", "Spin–orbit coupling is left out, which can move the gradients at and beside Au and Te. In our tests it moved some heavy elements' by next to nothing, and Bi's in Bi₂Se₃ by over half.", "The remaining notes are on the crystal's structure and ground state.", "With spin–orbit coupling a gap in r²SCAN is usually too narrow, so it needn't be nearer the real one than the gap without."], "caution": "The crystal's structure or ground state is in some doubt; see the notes after the results.", "values": {"sites": {"Y": {"Vzz_1e21_V_per_m2": 8.67, "asymmetry": 0.23}, "Au": {"Vzz_1e21_V_per_m2": -22.7, "asymmetry": 0.56, "Vzz_axis": "towards a neighbouring Te", "isotope": "197Au", "quadrupole_coupling_size_MHz": 300, "highest_NQR_line_MHz": 158}, "O": {"Vzz_1e21_V_per_m2": -0.38, "asymmetry": 0.64, "isotope": "17O", "quadrupole_coupling_size_MHz": 0.237, "highest_NQR_line_MHz": 0.066}, "Te": {"Vzz_1e21_V_per_m2": 40.3, "asymmetry": 0.77}}}, "structure": {"cell": {"a": 5.683, "b": 5.715, "c": 10.326}, "sites": [["Y", "4g", 0, 0.25, 0.3975], ["Au", "4e", 0.25, 0.25, 0], ["O", "4b", 0.25, 0, 0.5], ["Te", "4g", 0, 0.25, 0.779]], "relaxed_in": "r²SCAN", "starting_structure": "a calculated one from the Open Quantum Materials Database"}, "ground_state": {"method": "r²SCAN", "program": "dft", "energy_above_hull_meV_per_atom": 80, "magnetic_order": "none"}, "notes_on_the_results": {"notes": ["By Löwdin's projections in the DFT code, Au's d orbitals hold 9.77 electrons, and dxy + dx²−y² − (dxz + dyz)/2 − dz² is +0.10, with z along the axis of Vzz. These counts move charge from anions to cations, so they compare only between sites with like neighbours, and to about 0.03 electron. A positive imbalance makes Vzz more positive, but uneven p orbitals, which aren't counted, often outweigh it.", "The gradient at Au is less sure than the known error says. Those of linear gold(I) were 11 to 38% too small, and those of square-planar gold(III) up to 1.9 mm/s off, most of all where the measured one is near zero.", "The remaining notes are on the crystal's structure and ground state.", "Without spin–orbit coupling, a narrow gap in r²SCAN of a compound of Sb, Te, Hg or Tl can be too wide as well as too narrow."]}, "run_times": {"this_property": ["r²SCAN single point with electric field gradients (8 atoms, 256 k-points): 32 s on 4 vCPUs (Intel Xeon).", "r²SCAN single point (8 atoms, 256 k-points): 18 s on 4 vCPUs (AMD EPYC).", "Together these used 3.3 vCPU-minutes."]}}